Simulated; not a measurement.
{"formula": "Ba2IrAu3Sn4", "space_group": "P-4m2", "property": "Bader charges", "method": {"name": "r²SCAN, with Bader's analysis of the density", "program": "our DFT code", "known_error": "In our tests on over 100 crystals, our DFT code's and VASP's mean charges of an element differed by 0.01 e in the median, and by about 0.3 e at most, in perchlorates, where our DFT code's match a calculation with all the electrons."}, "notes": ["Sites are numbered by element in the order of the structure's list, and are given only where an element's atoms differ by 0.05 e or more.", "A Bader charge is not an oxidation state: in a salt it's usually smaller, and in an alloy it also counts how the atoms share the space.", "Our own script averages the atoms' charges, and gives any maximum of the density on a bond between two like atoms of a non-metal or metalloid to those atoms.", "Electrons between the atoms, as in an electride, count as an atom's unless the density has a maximum there.", "The values leave out spin–orbit coupling."], "values": {"mean_charges_e": {"Ba": 1.33, "Ir": -1.06, "Au": -1.0, "Sn": 0.35}, "charges_of_unlike_sites_e": {"Au1": -0.84, "Au2": -1.08, "Sn1": 0.27, "Sn2": 0.26, "Sn3": 0.43}, "mean_basin_volumes_Å3": {"Ba": 26.5, "Ir": 26.9, "Au": 27.6, "Sn": 23.3}}, "structure": {"cell": {"a": 4.785, "c": 11.17}, "sites": [["Ba", "2g", 0, 0.5, 0.2426], ["Ir", "1a", 0, 0, 0], ["Au", "1b", 0.5, 0.5, 0], ["Au", "2g", 0, 0.5, 0.6357], ["Sn", "1c", 0.5, 0.5, 0.5], ["Sn", "1d", 0, 0, 0.5], ["Sn", "2g", 0, 0.5, 0.8853]], "relaxed_in": "r²SCAN", "starting_structure": "a calculated one from the Alexandria database"}, "ground_state": {"method": "r²SCAN", "program": "our DFT code", "energy_above_hull_meV_per_atom": 56, "magnetic_order": "none"}, "run_times": {"this_property": ["Our DFT code, r²SCAN single point with Bader charges (10 atoms, 384 k-points): 70 s on 4 vCPUs (Intel Xeon)."]}}